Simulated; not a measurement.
{"formula": "K3AgMn2Br8", "space_group": "P-3m1", "property": "orbital make-up of the electronic states", "method": {"name": "r²SCAN+U+rVV10 (U = 1.7 eV on Mn), with Löwdin's projections of the states", "program": "our DFT code", "known_error": "In our tests on eleven compounds of Cr to Ni, VASP's U, which acts on other orbitals than our DFT code's, gave the d states 1 to 9 points more of the valence edge, in one made the lowest empty state another band's, and moved the d states' centre up by up to 0.4 eV and the anion's p down by up to 0.6 in the five where those were compared, while another choice of orbitals often changes a share by 10 to 60% of itself."}, "notes": ["Our DFT code projects the states on free atoms' orbitals, made orthogonal by Löwdin's method, and our own script averages over energy, so counts and shares are approximate.", "A shell's centre is the mean energy of the middle 80% of its filled states, over all its element's atoms, and its marks are the means around their 10% and 90% points. Its count includes its share of the bonds, so a formally empty shell has one too.", "Energies are from the valence-band top, and states are counted down to −12 eV, or −17 for K 3p and Br 4p. A shell may have gaps between its marks, so its centre is a mean and needn't be a level. Weight in a distant band can pull a mark far out, and the centre too.", "The U lowers the filled states of the shell that it acts on and raises the empty ones, so these figures depend on its size.", "The shares of the highest filled and the lowest empty state are means over any states that are degenerate with them. Those within 0.3 eV can differ, since a flatter band nearby can outweigh that state.", "These states are calculated without spin–orbit coupling, which would split Br 4p.", "The remaining notes are on the crystal's structure and ground state.", "In our tests on five chlorides and bromides, the gap in r²SCAN with a U was up to 1.5 eV too narrow.", "r²SCAN+U+rVV10 can choose the wrong magnetic order, or give one to a crystal that really has none."], "caution": "Some of these results are doubtful; see the notes after them.", "structure": {"cell": {"a": 7.597, "c": 9.321}, "sites": [["K", "1a", 0, 0, 0], ["K", "2d", "1/3", "2/3", 0.409], ["Ag", "1b", 0, 0, 0.5], ["Mn", "2d", "1/3", "2/3", 0.8154], ["Br", "2d", "1/3", "2/3", 0.076], ["Br", "6i", 0.1635, 0.8365, 0.6925]], "relaxed_in": "r²SCAN+U+rVV10 (U = 1.7 eV on Mn)", "starting_structure": "a calculated one from the Alexandria database"}, "values": {"filled_shells": {"K 3p": {"electrons_per_atom": 6.0, "centre_eV": -13.22, "lower_mark_eV": -13.3, "upper_mark_eV": -13.1}, "Ag 4d": {"electrons_per_atom": 9.9, "centre_eV": -2.35, "lower_mark_eV": -3.8, "upper_mark_eV": -0.8}, "Mn 3d": {"electrons_per_atom": 5.2, "centre_eV": -3.37, "lower_mark_eV": -4.3, "upper_mark_eV": -1.2}, "Br 4p": {"electrons_per_atom": 5.7, "centre_eV": -2.12, "lower_mark_eV": -3.9, "upper_mark_eV": -1.0}}, "shares_within_0.3_eV_of_the_valence_band_top_percent": {"Br 4p": 61, "Ag 4d": 24, "Mn 3d": 12, "the rest": 3}, "shares_within_0.3_eV_of_the_conduction_band_bottom_percent": {"Mn 3d": 13, "Br 4p": 5, "the rest": 82}, "shares_of_the_highest_filled_state_percent": {"Br 4p": 64, "Ag 4d": 22, "Mn 3d": 12, "the rest": 2}, "shares_of_the_lowest_empty_state_percent": {"Mn 3d": 8, "Br 4p": 3, "the rest": 89}}, "ground_state": {"method": "r²SCAN+U+rVV10", "program": "our DFT code", "energy_above_hull_meV_per_atom": 94, "magnetic_order": "antiferromagnetic"}, "notes_on_the_results": {"notes": ["The highest energy at which K 3p holds most of the states is −13.10 eV, and the next band begins 8.25 eV above that.", "The rest of the states lies in shells that aren't named, such as most elements' outer s, or in no orbital, as between the atoms. At the conduction-band bottom it is so large that the named shells are a poor description. Most metals' empty p shells aren't projected on, so their neighbours' counts and shares take in part of that weight."]}, "run_times": {"this_property": ["Our DFT code, r²SCAN+U+rVV10 single point with density of states (28 atoms, 36 k-points, 240-point k-mesh for the density of states, spin-polarised): 3.7 min on 16 vCPUs (Intel Xeon)."]}}